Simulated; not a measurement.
{"step": "CHC* → C2* + H*", "covered_by": "F*, 12 in the cell, or 11.8 a nm²", "face": "Ru(0001)", "about": "Part of a network of reactions for the thermal atomic layer deposition of Ru on itself. The slab was cut from the crystal at rev-vdW-DF2's lattice (a = 2.711, c = 4.276 Å), and is 6.4 Å thick, with its lowest 50% of atoms held. In rev-vdW-DF2's tests of this slab with Cl, CO and an adatom, a finer k-mesh than the energies' moved an energy of adsorption by up to 0.01 eV (0.5%), a wider cell (where the site was the same) by 0.01 eV (0.6%), and more held layers by 0.07 eV (3.3%), where the percentages are of those energies' mean size.", "method": "Plane-wave PAW DFT in our DFT code. rev-vdW-DF2 made the structures and vibrations, from starts that learned potentials proposed, and r²SCAN+rVV10, optB88-vdW and RPBE are single points on those structures. optB88-vdW is close kin to rev-vdW-DF2, so their agreement shows little. RPBE has no dispersion, so it binds large fragments too weakly, to the slab and to each other. A star marks what is adsorbed. Energies are electronic, with no zero-point energy unless they say so. PET-MAD ran with D3 dispersion. The slab is Ru64, with its lowest 32 atoms held, in a cell of 1.02 nm² by 22.5 Å, with a dipole correction. Its k-mesh is 2×2 shifted for structures and 3×3 shifted for energies, which are extrapolated from a Gaussian smearing of 0.2 eV. Each energy had a search for lower electronic states. rev-vdW-DF2's also tested for a magnet, and the other methods have spin only where it found one. In a bond or a structure the slab's atoms are marked (s) and the layer's (l), and z is from the slab's highest atom under the layer alone. Atoms count as bonded within 1.22 times the sum of their covalent radii plus 0.1 Å, and hollows of different stacking aren't told apart. Wavenumbers are with the slab held still, so by the reduced mass the stretch of a bond to one of its atoms is too low, by up to about half where that atom is much the lighter. The layer is held still too, so the stretch of a heavy atom's bond to one of its light atoms can be several times too low. The layer's copies are spectators, and whatever the equation names is added to them. Every structure has that same count, which stay whole on the slab but are arranged anew, and its energy is taken against the layer alone, as its own search arranged it, which needn't be the lowest way. What is added can squeeze the spectators into the rest of a small cell, which can cost more than on a wide face at this coverage. Only a metal atom that is added, bare or in a complex, may bond to spectators, and not if one of its ligands is their like. Any other bond to one counts as another species, and so as another step. Whether such a layer would form, or last at a process's temperature, isn't tested here. Each reactant and product is at its lowest found, in a cell of its own with the whole layer.", "the_layer_alone_in_rev-vdW-DF2": {"copies_by_their_bonds": {"F to 3 Ru": 8, "F to 1 Ru": 4}}, "search": "The learned potential PET-MAD began 18 scans and 40 guesses with the bonds half made, tried tops in 112 further arrangements of the spectators, and refined the lowest. DFT tried 2 of its lowest paths, and a lower one may exist. Moves between sites, of the spectators too, are taken to be faster than the step.", "known_errors": ["Against 15 barriers of small molecules on Ru, Rh, Ir and NiAl, derived from measurements (three are those of functionals that match molecular beams, one of them RPBE), the mean absolute error was 0.41 eV (46% of the mean size) in rev-vdW-DF2, 0.50 (55%) in r²SCAN+rVV10, 0.35 (39%) in optB88-vdW and 0.16 (18%) in RPBE. On average rev-vdW-DF2 put the 7 from the gas 0.56 eV (77%) too low, the 5 splittings on the surface 0.29 eV (31%) too low and the 3 recombinations 0.28 eV (22%) too high. In rev-vdW-DF2, 29 differences between them of over 0.2 eV (0.87 on average) were 58% off, and 86% had the right sign. So rev-vdW-DF2 missed our pass mark (0.2 eV and 25%, with differences under 50% off and 85% right in sign). RPBE met it. Trends between faces are barely tested. No measured case had a halogen, a precursor or a large ligand, or was on Mo or a silicide.", "That check is of clean faces. Among spectators only two values were checked, water's binding among O on Ru and CO's barrier to burning among O on Rh (with 0.44 of a layer, against the measured 0.5), and the mean absolute error was 0.18 eV (20% of the mean size) in rev-vdW-DF2, 0.33 (37%) in r²SCAN+rVV10, 0.18 (21%) in optB88-vdW and 0.27 (30%) in RPBE. These are too few for a pass.", "A lower arrangement may exist. A fragment that is no step's reactant has seldom had such a start.", "Of 161 random states and tops on covered faces, a search twice as long from another seed found one lower by over 0.1 eV for 29 (18%), by 1.12 eV at most, and only a higher one for 25. It found one for 1 of the 2 that had none.", "In 14 random cases with no spin in the narrower cells, VASP's r²SCAN+rVV10 gave the saddles' heights over their two ends within 0.008 eV of this program's on average (1.0% of their mean size), and 0.04 eV at worst."], "outcome": "The top is a saddle that was converged on DFT's forces, with a negative curvature along its mode. DFT relaxations from its two sides gave the structures before and after it. Those could stop at 0.05 eV/Å, so either may be a shelf and no true minimum.", "top_above_the_reactants_eV": {"covered": {"rev-vdW-DF2": 1.88, "r²SCAN+rVV10": 1.85, "optB88-vdW": 1.96, "RPBE": 2.08, "range": "0.23 eV, 12% of their mean size (0.11 eV without RPBE)"}, "clean": {"rev-vdW-DF2": 1.31, "r²SCAN+rVV10": 1.31, "optB88-vdW": 1.35, "RPBE": 1.37}}, "top_above_the_products_eV": {"covered": {"rev-vdW-DF2": 0.6, "r²SCAN+rVV10": 0.5, "optB88-vdW": 0.58, "RPBE": 0.69, "range": "0.19 eV, 32% of their mean size (0.10 eV without RPBE)"}, "clean": {"rev-vdW-DF2": 0.82, "r²SCAN+rVV10": 0.89, "optB88-vdW": 0.83, "RPBE": 0.82}}, "reaction_energy_eV": {"covered": {"rev-vdW-DF2": 1.27, "r²SCAN+rVV10": 1.35, "optB88-vdW": 1.37, "RPBE": 1.39, "range": "0.12 eV, 9% of their mean size (0.10 eV without RPBE)", "signs": "agree"}, "clean": {"rev-vdW-DF2": 0.48, "r²SCAN+rVV10": 0.42, "optB88-vdW": 0.52, "RPBE": 0.55}}, "rise_of_the_top_from_the_clean_face_eV": {"rev-vdW-DF2": 2.52, "r²SCAN+rVV10": 2.62, "optB88-vdW": 2.55, "RPBE": 2.93, "range": "0.41 eV, 15% of their mean size (0.10 eV without RPBE)", "signs": "agree"}, "rates": {"about": "By transition-state theory, at kT/h over the highest in free energy of the top and the two sides, with no tunnelling, diffusion or count of equivalent paths. Where two fragments meet, a constant is per site, and is to be multiplied by both coverages. The adsorbate's atoms vibrate harmonically on a rigid slab, with imaginary modes and those under 50 cm⁻¹ raised to that, which understates the entropy of what is loosely bound. They leave out the layer's own vibrations and the entropy of its arrangements.", "°C": [200, 300, 400], "forward": {"rev-vdW-DF2_zero_point_change_to_the_top_eV": -0.13, "rev-vdW-DF2_prefactor_over_the_top_at_300_°C_per_s": "6.6e+12", "log10_rate_constant_per_s": {"rev-vdW-DF2": [-5.8, -2.5, -0.2], "r²SCAN+rVV10": [-5.6, -2.3, 0.0], "optB88-vdW": [-6.7, -3.2, -0.8], "RPBE": [-8.0, -4.3, -1.7], "range": [2.4, 2.0, 1.7], "range_without_RPBE": [1.1, 0.9, 0.8]}}, "backward": {"rev-vdW-DF2_zero_point_change_to_the_top_eV": -0.04, "rev-vdW-DF2_prefactor_over_the_top_at_300_°C_per_s": "1.1e+13", "log10_rate_constant_per_s": {"rev-vdW-DF2": [7.0, 8.1, 8.9], "r²SCAN+rVV10": [8.1, 9.0, 9.7], "optB88-vdW": [7.2, 8.3, 9.0], "RPBE": [6.1, 7.3, 8.2], "range": [2.0, 1.7, 1.5], "range_without_RPBE": [1.1, 0.9, 0.8]}}}, "in_rev-vdW-DF2": {"apart": {"CHC*": "C to 3 Ru; C to 2 Ru", "C2*": "C to 3 Ru (×2)", "H*": "H to 3 Ru"}, "along_the_path": {"before": {"eV_against_the_top_on_the_structures_mesh": -1.87, "parting_C2–H3_Å": 1.09, "bonded": "C to 3 Ru; C to 2 Ru"}, "top": {"eV_against_the_top_on_the_structures_mesh": 0.0, "parting_C2–H3_Å": 1.61, "bonded": "C to 3 Ru (×2); H to 1 Ru"}, "after": {"eV_against_the_top_on_the_structures_mesh": -0.39, "parting_C2–H3_Å": 2.52, "bonded": "C to 3 Ru (×2); H to 2 Ru"}}, "at_the_top": {"bonds_to_the_slab_Å": {"C1–Ru(s)": [2.02, 2.09, 2.11], "C2–Ru(s)": [2.0, 2.1, 2.11], "H3–Ru(s)": [1.69]}, "own_bonds_Å": {"C1–C2": 1.35}, "bader_charge_e": -0.61, "bader_charges_e": {"C1": -0.34, "C2": -0.36, "H3": 0.09}, "work_function_eV": {"the_layer_alone": 7.5, "with_it": 7.49}, "wavenumbers_cm-1": "987i 421 442 458 470 486 621 1360 1699", "to_the_nearest_spectators_Å": ["H3–F(l) 2.65", "C2–F(l) 2.80", "C2–F(l) 2.84"], "structure_Å": "C1 0.00 0.00 1.22; C2 -1.18 0.65 1.28; H3 -1.94 2.01 1.66; Ru(s) -1.39 -1.01 0.00; Ru(s) 1.44 -0.91 0.13; Ru(s) 0.13 1.66 -0.03; Ru(s) -2.59 1.54 0.18; F(l) -3.69 3.99 1.86; F(l) -2.17 -1.95 1.67; F(l) 0.37 3.00 1.64"}}, "run_times": ["a search for a fragment's layers with the learned potential PET-MAD (88 atoms): 1,569 s on 16 vCPUs (AMD EPYC).", "anneals by molecular dynamics, and relaxations with a learned potential, and not DFT (76 atoms): 120 s on one shared H100.", "relaxations with a learned potential, and not DFT (76 atoms): 2 s on one shared H100.", "rev-vdW-DF2 relaxation of a slab in our DFT code, 5 runs (76 atoms): 44 to 110 s each on 16 vCPUs (AMD EPYC).", "rev-vdW-DF2 single point on a slab in our DFT code, with a search for lower electronic states, 3 runs (76 to 79 atoms): 32 to 321 s each on 16 vCPUs (AMD EPYC, Intel Xeon).", "a search for a fragment's poses with the learned potential PET-MAD (67 atoms): 72 s on 16 vCPUs (AMD EPYC).", "a search for a step's saddles with the learned potential PET-MAD, 2 runs (67 to 79 atoms): 527 to 688 s each on 16 vCPUs (AMD EPYC, Intel Xeon).", "a search for a fragment's poses among spectators with the learned potential PET-MAD (79 atoms): 270 s on 16 vCPUs (Intel Xeon).", "rev-vdW-DF2 search for a saddle and its ends in our DFT code, with the learned potential PET-MAD choosing the steps (79 atoms): 1,982 s on 16 vCPUs (Intel Xeon).", "r²SCAN+rVV10 single point on a slab in our DFT code, with a search for lower electronic states, 2 runs (76 to 79 atoms): 122 to 200 s each on 16 vCPUs (AMD EPYC, Intel Xeon).", "optB88-vdW single point on a slab in our DFT code, with a search for lower electronic states, 2 runs (76 to 79 atoms): 39 to 145 s each on 16 vCPUs (AMD EPYC, Intel Xeon).", "RPBE single point on a slab in our DFT code, with a search for lower electronic states, 2 runs (76 to 79 atoms): 35 to 42 s each on 16 vCPUs (AMD EPYC).", "rev-vdW-DF2 force constants of an adsorbate by finite differences in our DFT code (79 atoms): 246 s on 16 vCPUs (AMD EPYC)."]}